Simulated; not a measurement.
{"formula": "NiAsF", "space_group": "P2_1", "property": "spontaneous polarisation and its reversal", "method": {"name": "r²SCAN, with a search for a non-polar structure from which the Berry phase could be followed, at 0 K", "program": "The DFT code, with our own scripts for that search", "known_error": "The error of these figures isn't known, since our tests against measurement counted no such run."}, "notes": ["The search went on to far references, which take a large shear, or a shift of over 1.2 Å for some atom or 0.56 Å as a root mean square.", "Of three far references that were found, DFT was given only the two that a learned potential, PET-OMat, chose after relaxing each itself. No value here is the potential's.", "References were sought only in the cell of the crystal's magnetic order. An antipolar order that needs a larger cell wasn't tried, and could lie far lower, even below the crystal.", "The remaining notes are on the crystal's structure and ground state.", "r²SCAN can choose the wrong magnetic order, or give one to a crystal that really has none."], "caution": "The crystal's structure or ground state is in some doubt; see the notes after the results.", "structure": {"cell": {"a": 3.45, "b": 4.258, "c": 5.874, "beta": 93.43}, "sites": [["Ni", "2a", 0.2276, 0, 0.2961], ["As", "2a", 0.298, 0.6989, 0.9624], ["F", "2a", 0.2489, 0.3189, 0.5391]], "relaxed_in": "r²SCAN", "starting_structure": "a calculated one from the Open Quantum Materials Database"}, "values": {"spontaneous_polarisation_μC_per_cm2": null, "switching_barrier_upper_bound_meV_per_atom": null, "polar_well_depth_upper_bound_meV_per_atom": null, "ideal_switching_field_upper_bound_MV_per_cm": null}, "ground_state": {"method": "r²SCAN", "program": "dft", "energy_above_hull_meV_per_atom": 349, "magnetic_order": "antiferromagnetic"}, "notes_on_the_results": {"notes": ["No polarisation or barrier is given. The reference is a non-polar structure halfway to the reversed crystal, but it came out with no gap, or one under 0.15 eV, which in a magnet may be a failing of the calculation. Each atom is taken straight to a nearby place of its kind in the reversed copy, so routes on which a group turns far, and most on which layers slide, aren't tried.", "Relaxed with its symmetry held, the reference has space group P2_1/m, and came out 112 meV per atom above the crystal.", "With its own axes and origin, it has a = 3.802 Å, b = 3.688 Å, c = 6.338 Å and beta = 107.36°, with Ni at 2e (0.1614, 0.25, 0.3127), As at 2e (0.7535, 0.25, 0.9376) and F at 2e (0.7229, 0.25, 0.4338).", "Another reference, in space group P2/m, lies 125 meV per atom above the crystal. It gives no polarisation, since it came out with no gap, or one under 0.15 eV, which in a magnet may be a failing of the calculation.", "Another reference, in space group P222_1, lies 178 meV per atom above the crystal. It gives no polarisation, since it came out with no gap, or one under 0.15 eV, which in a magnet may be a failing of the calculation.", "Another reference, in space group P2_1/m, lies 203 meV per atom above the crystal. It gives no polarisation, since it came out with no gap, or one under 0.15 eV, which in a magnet may be a failing of the calculation.", "The lowest reference did relax, but we give no depth for the polar well where a calculation on its route failed or is in doubt.", "A far one, in space group P222_1, lies 54.9 meV per atom above the crystal. It gives no polarisation, since its moments aren't the crystal's.", "The remaining notes are on the crystal's structure and ground state.", "The crystal's relaxation began in space group Pmn2_1 with 6 atoms in the primitive cell, and didn't keep that symmetry.", "Against the structure on which the magnetic orders were first compared, the lowest one's relaxation strains the crystal by up to 5.2% and shifts atoms by up to 0.16 Å.", "Without a U, the gap in r²SCAN of a compound with moments on an open d shell can be several times too narrow."]}, "run_times": {"this_property": ["r²SCAN relaxation, 17 runs (12 atoms): from 20 s to 2.0 min (both of those: 120 k-points, spin-polarised, 10 steps) on 16 vCPUs (Intel Xeon), summing to 14 min.", "r²SCAN relaxation (12 atoms, 96 k-points, 2 steps): 11 s on 4 vCPUs (Intel Xeon).", "r²SCAN single point, 2 runs (12 atoms, spin-polarised): 22 s (432 k-points) and 42 s (512 k-points) on 16 vCPUs (Intel Xeon).", "r²SCAN single point, 2 runs: 9 s (6 atoms, 400 k-points) and 18 s (12 atoms, 216 k-points) on 4 vCPUs (Intel Xeon).", "r²SCAN single point with band energies, 4 runs (12 atoms, 240 k-points, spin-polarised): from 14 s (bands at 68 k-points) to 50 s (bands at 219 k-points) on 16 vCPUs (Intel Xeon), summing to 92 s.", "r²SCAN single point with band energies, 2 runs (6 atoms, 240 k-points): 6 s (bands at 14 k-points) and 13 s (bands at 250 k-points) on 4 vCPUs (Intel Xeon).", "The learned potential PET-OMat, screening of polarisation-switching paths (12 atoms, 3 paths): 14 s on 4 vCPUs (AMD EPYC).", "Together these used 4.5 vCPU-hours."]}}